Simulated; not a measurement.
{"formula": "Ca", "space_group": "Fm-3m", "property": "the elastic constants, and the bulk, shear and Young's moduli", "method": {"name": "small strains, starting from the crystal as relaxed in PBEsol", "program": "our DFT code", "run_in": "PBEsol", "as_run": ["Our DFT code strained the relaxed crystal, in PBEsol."], "in_general": "The cell is strained slightly along each independent direction, its atoms are relaxed, and the elastic constants are read from the stresses, in the ground state's own method and magnetic order. The moduli are Hill's means for a dense polycrystal at 0 K. They say how a perfect crystal gives at first, and nothing of when it yields or breaks. Our DFT code, VASP or ABINIT gives the forces and stresses, and our own scripts fit the constants to them. Outside our DFT code they also relax the atoms, and they correct VASP's stress for its cutoff."}, "notes": ["Our DFT code strained the relaxed crystal, in PBEsol."], "values": {"bulk_modulus_in_GPa": 18, "shear_modulus_in_GPa": 8, "Young's_modulus_in_GPa": 20}, "structure": {"cell": {"a": 5.455}, "sites": [["Ca", "4a", 0, 0, 0]], "relaxed_in": "PBEsol", "starting_structure": "a measured one from the Crystallography Open Database"}, "notes_on_the_results": {"notes": ["Elastic constants in GPa (atoms relaxed under strains of about 2%): C₁₁ = 22.8, C₁₂ = 14.9, C₄₄ = 12.2.", "A polycrystal, by Hill's mean: bulk modulus 17.5 GPa, shear modulus 7.8 GPa, Young's modulus 20.3 GPa, Poisson's ratio 0.31."]}, "run_times": {"this_calculation": ["Our DFT code, PBEsol relaxation in a fixed cell for the elastic constants, 2 runs (1 atom, 21×21×21 k-mesh, 1 step): 4 s each on 4 vCPUs (AMD EPYC)."]}}